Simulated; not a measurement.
{"material": "amorphous SiO₂/largely crystalline HfO₂ with an oxide layer of 50% Gd and 50% Y", "family": "dipole layers between amorphous silica and largely crystalline hafnia", "design": {"dopant": "Y", "codopant": "Gd", "share": 50}, "added_cations_1e14_per_cm2": {"Gd": 3.63, "Y": 3.63}, "method": "Learned potentials made this structure. NEP89 quenched the two films, and PET-MAD relaxed them, and then, with every mass set to 25 u, melted the middle of the stack at 5000 K, held it at 3200 K for 4.5 ps, cooled it to 1400 K in 9 ps and then to 100 K, and relaxed it. r²SCAN in VASP at 420 eV (PAW, Γ point, dipole correction) then relaxed it for up to 12 steps, towards 0.12 eV/Å. Atoms tagged 0 stayed where the potentials put them, and those tagged 2 moved as one body. A threshold shift is the vacuum step of a blank, which is the same stack with a layer of HfO₂, less this stack's. The learned potential is poor for open 4f shells, so it melted Y in place of Gd, and only the DFT relaxation tells the two apart. There Gd is trivalent, with its 4f electrons held in the core, so their levels are left out of the gap. Our DFT code has no PAW file of Eu, Gd or Yb with 4f in the core, so VASP calculated these cells. The undoped ones are our DFT code's.", "check_against_measurements": "This method missed its check: for six elements, differences between mean shifts were 0.32 V off, where 0.25 was allowed and predicting no change gives 0.44. That supports a large change's direction, and not its size. The other quantities are unchecked. Measured with Gd alone, in other stacks: about −0.35 V from a cap of unknown dose, though +0.11 V without the gate's silicon overlayer (Caraveo-Frescas et al., Applied Physics Letters, 2012). Measured with Y alone, in other stacks: −0.14 V for 0.1 nm of its oxide, and −0.22 V for 0.7 nm (Zheng et al., IEEE Transactions on Electron Devices, 2022).", "limits": "There is no silicon channel, gate metal or fixed charge, and the layer was put at the interface by hand. The potentials have no explicit long-range electrostatics. PET-MAD's energies favour large dipoles more than r²SCAN's do, so it probably exaggerates differences between layers. The slab's free faces can set its gap. The melt's height is fixed by an assumed volume for each oxide, which the added thickness mostly repeats.", "note": "This is one small glass. Its step scatters from glass to glass by 0.6 to 1.2 V, depending on the layer, so only the mean of many is a prediction. A state's shares are of its weight inside VASP's PAW spheres, and another division would give other shares.", "zero_of_the_shifts": "The blank only adds HfO₂ to HfO₂, which should shift nothing, yet its vacuum step lies 0.26 ± 0.05 V from that of the stack with no layer, for an unknown cause. So the zero of these shifts is unsure by about that much, and those from the blank were mostly more negative than the measured ones.", "threshold_shift_of_all_cells_V": {"mean": -0.5, "standard_error": 0.072, "cells": 128, "mean_from_the_stack_with_no_layer": -0.236}, "r2SCAN": {"vacuum_step_hafnia_less_silica_eV": -1.829, "slab_gap_eV": 4.334, "highest_filled_state_shares": {"O": 0.97, "Si": 0.01, "Hf": 0.0, "Gd": 0.0, "Y": 0.02}, "lowest_empty_state_shares": {"O": 0.15, "Si": 0.0, "Hf": 0.84, "Gd": 0.01, "Y": 0.0}, "threshold_shift_V": 0.139, "largest_force_left_eV_per_angstrom": 0.112, "dopants": {"Gd": {"effective_coordination_number": 5.62, "oxygen_bond_angstrom": 2.293, "share_of_its_oxygens_on_Si": 0.21, "share_of_its_oxygens_on_Hf": 0.79}, "Y": {"effective_coordination_number": 5.05, "oxygen_bond_angstrom": 2.22, "share_of_its_oxygens_on_Si": 0.33, "share_of_its_oxygens_on_Hf": 0.71}}, "Si_O_Si_bridges": 41, "oxygens_on_one_Si": 14, "O_O_bonds": 0}, "structure_from_the_learned_potentials": {"cell_angstrom": [10.5, 10.5, 29.0], "elements": "O O O O O O O O O Si O O Si Si O Si Si Si O O O O O O O Si O O O O O Si O O O O O O O O O O Si Si Si O Si O O O Si O O O Si Si O O Si Si Si O Si O Si Si O O Si O Si Si O Hf O O O O O O O Hf Hf O O O Hf Hf O Hf O O O Hf Hf O Hf O O O Hf O O O O O O Hf O O O O Hf O O Hf O Hf Hf O O O O Hf O Hf O O O O O Hf O Hf Hf O Hf Hf O Hf O Hf O O Gd O O Y O O Gd Y O O Gd O O Y O Y O O O Gd", "tags": "10010001001010111010110111011000110111100011001000000010111011111011000022212112122111212112221111111212121121222111112212211211122222122122212211111111111111111111", "positions_angstrom": [[2.028, 2.056, 10.173], [7.977, 2.748, 6.72], [0.426, 9.484, 7.302], [3.458, 8.755, 10.097], [2.584, 2.646, 5.592], [4.185, 0.449, 6.054], [9.515, 9.741, 5.116], [1.633, 5.659, 9.768], [2.039, 4.202, 7.619], [7.746, 1.691, 7.915], [6.495, 0.348, 18.263], [6.371, 1.012, 7.459], [3.183, 1.82, 9.049], [0.568, 9.525, 5.676], [7.479, 3.748, 14.476], [5.112, 4.529, 9.294], [1.466, 5.478, 11.398], [9.56, 9.828, 8.09], [9.17, 0.913, 11.207], [1.297, 8.131, 5.178], [8.554, 6.076, 9.995], [4.183, 0.646, 9.489], [8.597, 4.931, 5.478], [8.126, 8.998, 11.762], [7.529, 2.119, 9.48], [2.147, 2.43, 11.771], [0.085, 3.268, 6.09], [7.675, 5.481, 12.298], [5.377, 4.989, 10.847], [8.351, 9.051, 7.334], [9.152, 0.88, 7.92], [5.559, 10.349, 6.712], [5.746, 2.032, 14.304], [10.378, 5.654, 11.811], [2.138, 6.81, 7.354], [3.671, 1.927, 12.14], [9.731, 9.384, 9.638], [7.219, 2.235, 12.194], [1.99, 4.029, 11.868], [9.245, 4.48, 8.062], [2.243, 1.184, 7.745], [7.773, 6.522, 7.43], [8.926, 5.197, 11.318], [6.498, 8.922, 11.732], [9.147, 3.828, 6.554], [1.614, 5.299, 5.296], [7.297, 2.285, 13.816], [8.038, 7.598, 5.093], [1.598, 0.23, 5.343], [6.657, 4.666, 8.689], [1.607, 3.85, 6.1], [4.051, 5.562, 8.612], [10.165, 6.702, 6.458], [6.602, 9.758, 5.572], [8.246, 2.211, 10.924], [1.216, 6.734, 6.019], [1.167, 1.664, 12.785], [5.956, 7.413, 11.989], [4.649, 9.596, 9.443], [2.69, 1.112, 6.175], [6.06, 5.787, 12.11], [5.331, 5.275, 13.434], [9.412, 9.795, 11.177], [6.033, 9.425, 10.282], [2.922, 9.775, 15.194], [8.066, 5.465, 8.61], [4.288, 3.1, 9.055], [9.059, 3.604, 10.992], [8.619, 6.443, 6.057], [5.19, 9.317, 7.943], [2.451, 5.576, 8.367], [8.099, 9.102, 5.723], [5.561, 3.898, 22.09], [4.091, 7.399, 23.477], [2.795, 2.152, 23.852], [4.089, 1.792, 19.294], [5.238, 9.148, 23.903], [6.9, 5.734, 20.222], [7.155, 4.035, 18.273], [8.09, 3.9, 21.9], [6.969, 7.319, 18.108], [6.677, 5.648, 22.381], [1.427, 2.152, 22.377], [1.66, 2.137, 20.261], [9.478, 5.693, 19.945], [4.74, 4.165, 19.158], [1.428, 9.15, 22.375], [5.259, 4.138, 15.026], [10.489, 2.148, 23.904], [2.599, 2.654, 16.136], [9.47, 7.728, 18.19], [2.796, 9.153, 23.85], [2.794, 5.655, 23.851], [4.091, 0.399, 23.48], [5.826, 2.39, 18.251], [3.3, 0.914, 15.156], [2.938, 3.706, 19.721], [0.157, 9.512, 12.176], [0.462, 2.217, 15.956], [9.354, 9.398, 15.793], [7.907, 0.21, 16.453], [2.841, 7.4, 21.893], [6.733, 9.191, 16.107], [5.236, 5.648, 23.903], [4.043, 9.271, 19.554], [8.045, 5.652, 23.856], [9.236, 0.207, 18.137], [4.509, 0.738, 13.378], [0.311, 3.901, 22.091], [7.353, 9.133, 20.248], [0.312, 7.401, 22.09], [10.489, 9.15, 23.903], [9.342, 7.4, 23.483], [9.318, 2.071, 20.048], [6.81, 2.193, 20.196], [5.81, 5.622, 18.319], [9.535, 5.724, 16.241], [2.84, 0.315, 19.77], [4.09, 3.898, 23.481], [8.091, 0.4, 21.898], [1.537, 9.156, 20.265], [8.047, 2.152, 23.858], [8.092, 7.399, 21.898], [8.44, 3.916, 19.811], [1.672, 7.489, 18.046], [6.678, 2.151, 22.383], [7.441, 2.133, 16.785], [3.268, 9.54, 13.577], [1.976, 5.574, 20.074], [2.841, 0.401, 21.894], [5.563, 0.401, 22.091], [9.344, 0.399, 23.481], [0.312, 0.4, 22.087], [1.426, 5.652, 22.377], [2.776, 7.546, 19.686], [5.238, 2.149, 23.907], [6.679, 9.15, 22.38], [7.967, 0.535, 19.772], [5.565, 7.399, 22.089], [9.341, 3.9, 23.484], [8.046, 9.153, 23.855], [8.203, 7.308, 19.768], [2.838, 3.901, 21.896], [10.488, 5.651, 23.905], [8.224, 7.458, 16.255], [5.883, 5.498, 16.312], [4.617, 2.819, 16.714], [5.289, 8.887, 17.773], [2.018, 3.603, 17.91], [5.898, 9.985, 12.798], [0.292, 5.783, 18.166], [2.231, 8.661, 11.798], [8.38, 1.22, 14.458], [2.218, 6.654, 12.153], [0.024, 0.463, 14.102], [4.342, 6.915, 18.612], [1.334, 9.642, 15.336], [0.493, 9.225, 17.416], [9.75, 3.809, 18.185], [8.988, 3.622, 16.11], [1.809, 0.41, 18.037], [3.776, 9.018, 16.267], [3.229, 3.946, 14.902], [0.297, 1.96, 18.448]]}, "structure_after_r2SCAN": {"cell_angstrom": [10.5, 10.5, 29.0], "elements": "O O O O O O O O O Si O O Si Si O Si Si Si O O O O O O O Si O O O O O Si O O O O O O O O O O Si Si Si O Si O O O Si O O O Si Si O O Si Si Si O Si O Si Si O O Si O Si Si O Hf O O O O O O O Hf Hf O O O Hf Hf O Hf O O O Hf Hf O Hf O O O Hf O O O O O O Hf O O O O Hf O O Hf O Hf Hf O O O O Hf O Hf O O O O O Hf O Hf Hf O Hf Hf O Hf O Hf O O Gd O O Y O O Gd Y O O Gd O O Y O Y O O O Gd", "tags": "10010001001010111010110111011000110111100011001000000010111011111011000022212112122111212112221111111212121121222111112212211211122222122122212211111111111111111111", "positions_angstrom": [[2.04, 2.021, 10.165], [7.977, 2.748, 6.72], [0.426, 9.484, 7.302], [3.583, 8.723, 10.148], [2.584, 2.646, 5.592], [4.185, 0.449, 6.054], [9.515, 9.741, 5.116], [1.63, 5.688, 9.764], [2.039, 4.202, 7.619], [7.746, 1.691, 7.915], [6.51, 0.366, 18.188], [6.371, 1.012, 7.459], [3.195, 1.808, 9.041], [0.568, 9.525, 5.676], [7.433, 3.734, 14.464], [5.111, 4.523, 9.282], [1.485, 5.476, 11.39], [9.56, 9.828, 8.09], [9.176, 0.905, 11.207], [1.297, 8.131, 5.178], [8.576, 6.071, 9.992], [4.202, 0.638, 9.481], [8.597, 4.931, 5.478], [8.186, 8.984, 11.796], [7.524, 2.118, 9.476], [2.181, 2.431, 11.748], [0.085, 3.268, 6.09], [7.679, 5.427, 12.267], [5.377, 4.982, 10.831], [8.351, 9.051, 7.334], [9.152, 0.88, 7.92], [5.559, 10.349, 6.712], [5.729, 1.991, 14.27], [10.397, 5.618, 11.817], [2.138, 6.81, 7.354], [3.696, 1.909, 12.127], [9.729, 9.372, 9.632], [7.217, 2.243, 12.17], [2.049, 4.032, 11.806], [9.245, 4.48, 8.062], [2.243, 1.184, 7.745], [7.773, 6.522, 7.43], [8.948, 5.172, 11.301], [6.558, 8.919, 11.708], [9.147, 3.828, 6.554], [1.614, 5.299, 5.296], [7.274, 2.272, 13.79], [8.038, 7.598, 5.093], [1.598, 0.23, 5.343], [6.657, 4.666, 8.689], [1.607, 3.85, 6.1], [4.051, 5.562, 8.612], [10.165, 6.702, 6.458], [6.602, 9.758, 5.572], [8.254, 2.202, 10.91], [1.216, 6.734, 6.019], [1.183, 1.713, 12.772], [6.026, 7.404, 11.943], [4.72, 9.607, 9.456], [2.69, 1.112, 6.175], [6.074, 5.775, 12.077], [5.318, 5.276, 13.392], [9.449, 9.794, 11.172], [6.136, 9.467, 10.256], [2.962, 9.74, 15.161], [8.066, 5.465, 8.61], [4.288, 3.094, 9.047], [9.087, 3.582, 10.973], [8.619, 6.443, 6.057], [5.19, 9.317, 7.943], [2.451, 5.576, 8.367], [8.099, 9.102, 5.723], [5.604, 3.899, 21.968], [4.134, 7.4, 23.356], [2.838, 2.153, 23.731], [4.122, 1.812, 19.219], [5.281, 9.149, 23.781], [6.932, 5.738, 20.123], [7.159, 4.059, 18.169], [8.133, 3.901, 21.778], [7.033, 7.279, 17.991], [6.72, 5.649, 22.259], [1.47, 2.152, 22.256], [1.704, 2.133, 20.164], [9.494, 5.68, 19.832], [4.761, 4.168, 19.051], [1.471, 9.151, 22.254], [5.221, 4.128, 14.96], [10.532, 2.149, 23.782], [2.624, 2.607, 16.094], [9.525, 7.72, 18.1], [2.839, 9.154, 23.728], [2.837, 5.655, 23.73], [4.134, 0.399, 23.358], [5.854, 2.408, 18.169], [3.297, 0.887, 15.083], [2.975, 3.704, 19.628], [0.221, 9.524, 12.139], [0.487, 2.182, 15.881], [9.392, 9.435, 15.741], [7.935, 0.218, 16.402], [2.884, 7.401, 21.771], [6.768, 9.213, 16.057], [5.279, 5.649, 23.781], [4.079, 9.28, 19.499], [8.088, 5.652, 23.735], [9.253, 0.173, 18.088], [4.529, 0.702, 13.336], [0.354, 3.902, 21.969], [7.368, 9.12, 20.121], [0.355, 7.402, 21.968], [10.532, 9.151, 23.781], [9.385, 7.401, 23.361], [9.306, 2.078, 19.971], [6.828, 2.21, 20.094], [5.827, 5.628, 18.234], [9.598, 5.698, 16.131], [2.894, 0.326, 19.667], [4.133, 3.898, 23.359], [8.134, 0.401, 21.777], [1.567, 9.179, 20.15], [8.09, 2.153, 23.736], [8.135, 7.4, 21.777], [8.444, 3.922, 19.696], [1.744, 7.502, 17.958], [6.721, 2.151, 22.261], [7.509, 2.136, 16.762], [3.334, 9.492, 13.553], [2.021, 5.579, 19.985], [2.884, 0.401, 21.772], [5.606, 0.401, 21.969], [9.386, 0.4, 23.36], [0.355, 0.401, 21.965], [1.469, 5.652, 22.255], [2.819, 7.559, 19.596], [5.28, 2.15, 23.786], [6.722, 9.15, 22.258], [7.974, 0.534, 19.675], [5.608, 7.4, 21.968], [9.384, 3.9, 23.363], [8.089, 9.153, 23.734], [8.243, 7.294, 19.654], [2.881, 3.901, 21.774], [10.531, 5.651, 23.784], [8.296, 7.468, 16.127], [5.764, 5.482, 16.25], [4.63, 2.779, 16.638], [5.362, 8.884, 17.744], [2.037, 3.613, 17.83], [5.937, 9.97, 12.774], [0.365, 5.75, 18.048], [2.277, 8.632, 11.779], [8.369, 1.219, 14.424], [2.231, 6.64, 12.172], [0.054, 0.468, 14.087], [4.405, 6.94, 18.588], [1.376, 9.572, 15.288], [0.551, 9.219, 17.366], [9.737, 3.799, 18.08], [9.049, 3.614, 15.992], [1.892, 0.429, 17.919], [3.838, 9.037, 16.255], [3.203, 3.891, 14.843], [0.304, 1.945, 18.379]]}, "run_times": ["melt and quench of 2 cells with the learned potential PET-MAD, 64 runs (164 atoms): 1,919 to 4,267 s each on 4 vCPUs (AMD EPYC, Intel Xeon).", "r²SCAN relaxation in VASP, 128 runs (164 atoms): 941 to 3,904 s each on 16 vCPUs (AMD EPYC, Intel Xeon).", "HSE06 single point in VASP, 4 runs (164 atoms): 1,253 to 2,311 s each on 16 vCPUs (AMD EPYC, Intel Xeon)."]}